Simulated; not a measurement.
{"formula": "In(SeO3)(OH)", "space_group": "P-1", "property": "point defect", "of": {"defect": "Ni on In's site", "site": ["In", "2i", 0.1075, 0.0211, 0.1857]}, "method": {"name": "HSE06 supercell at one k-point, with the atoms held where r²SCAN left them after a search in PBEsol, and corrected for its size", "program": "VASP 6.6.1, with our DFT code for the band gap and the permittivities, and pydefect 0.10.1 for the correction", "known_error": "Twelve levels of V to Ni in five semiconductors, none an oxide or halide, lay 0.2 eV too near the valence band on average and up to 0.75."}, "notes": ["VASP then ran HSE06 on five of the defect's structures and on the perfect cell, with the atoms held. Those are the states that were stable in r²SCAN or might become so, with any other spin that lay lowest in PBEsol but that neither of the two could hold, and the hybrid hasn't tested any other charge. The valence-band top is the perfect cell's highest level, moved by r²SCAN's step from its k-point to the true top, and the gap of 5.2 eV is HSE06's by our DFT code.", "Only the nearest neighbours are listed, so longer bonds may be left out.", "The remaining notes are on the crystal's structure and ground state.", "The gap in r²SCAN is typically 20 to 30% too narrow, by our tests."], "caution": "Some of these results are doubtful; see the notes after them.", "structure": {"cell": {"a": 5.686, "b": 8.051, "c": 8.171, "alpha": 87.96, "beta": 79.69, "gamma": 83.1}, "sites": [["In", "2i", 0.1075, 0.0211, 0.1857], ["In", "2i", 0.308, 0.6853, 0.4862], ["H", "2i", 0.1564, 0.2393, 0.3918], ["H", "2i", 0.4873, 0.0792, 0.6972], ["Se", "2i", 0.102, 0.3596, 0.765], ["Se", "2i", 0.4285, 0.7297, 0.8817], ["O", "2i", 0.0082, 0.2146, 0.3598], ["O", "2i", 0.1432, 0.1565, 0.7074], ["O", "2i", 0.151, 0.5647, 0.3056], ["O", "2i", 0.1677, 0.8656, 0.959], ["O", "2i", 0.3269, 0.4367, 0.615], ["O", "2i", 0.3549, 0.8826, 0.3148], ["O", "2i", 0.36, 0.1806, 0.0469], ["O", "2i", 0.4737, 0.7852, 0.678]], "relaxed_in": "r²SCAN", "starting_structure": "a calculated one from the Materials Project"}, "values": {"host_band_gap_eV": 5.17, "stable_charges": null, "transition_levels": [{"charges": "+1/0", "above_valence_band_eV": 0.39, "below_conduction_band_eV": 4.77}, {"charges": "0/-1", "above_valence_band_eV": 1.17, "below_conduction_band_eV": 4.0}, {"charges": "-1/-3", "above_valence_band_eV": null, "below_conduction_band_eV": null}]}, "ground_state": {"method": "r²SCAN", "program": "our DFT code", "energy_above_hull_meV_per_atom": 0, "magnetic_order": "none"}, "notes_on_the_results": {"notes": ["Charges from +1 to −3 were calculated, in a supercell of 84 atoms whose images lie 10.4 Å apart. There, at one mean-value k-point, away from Γ, VASP relaxed 27 defect structures with PBEsol, and then, with r²SCAN, the best at each charge that the defect held. A relaxation stops, often at its first step in the second functional, once it is predicted to gain under 4 meV more in the first or 8 meV in the second, and that gain is counted. One that runs out of steps may have up to 50 meV left. The size correction (after Kumagai and Oba) uses a static permittivity of 6.8 to 9.3 by axis. Of two sites it is on the one that is lowest at a charge of −1, by 0.14 eV in PBEsol. Its other charges were started only there, and on another site its levels may differ.", "The study in r²SCAN has these doubts. At a charge of −2, but for the move of the conduction-band bottom to HSE06's, electrons are bound hardly more deeply than in the perfect crystal, if at all, and may lie on the host. So that charge isn't counted. Whether a charge more negative than −1 is stable isn't known, since that turns on an energy that this method can't give. The hybrid ran only on its structures, so a level beside a charge of −2 isn't settled here either.", "As the Fermi level rises through the gap, the defect's charge seems to go from +1 to 0, then −1, then −3. (+1/0) lies 0.39 eV above the valence-band top and 4.77 eV below the conduction-band bottom. (0/−1) lies 1.17 eV above the valence-band top and 4.00 eV below the conduction-band bottom. (−1/−3) isn't settled, and came out 5.10 eV above the valence-band top and 0.07 eV below the conduction-band bottom. It takes more than one electron at once (negative U), and there the charge −2 lies 0.78 eV higher.", "Counting from the valence-band top, the study from r²SCAN's energies, in the same gap, has (+1/0) at 1.07 eV; (0/−1) at 1.73 eV; (−1/−2) at 4.94 eV; (−2/−3) at 4.95 eV. Not all of that study's levels are settled.", "At a charge of −1, with two unpaired electrons and 89% of the atoms' spin on one Ni, it has 6 O at 2.00 to 2.16 Å and 1 H at 2.45 Å, where In had 6 O at 2.10 to 2.22 Å and 1 H at 2.55 Å. At a charge of 0, with one unpaired electron and 78% of the atoms' spin on one Ni, it has 6 O at 1.88 to 2.12 Å and 1 H at 2.34 Å, where In had 6 O at 2.10 to 2.22 Å and 1 H at 2.55 Å. At a charge of −3, with two unpaired electrons and 88% of the atoms' spin on one Ni, it has 6 O at 2.01 to 2.17 Å and 1 H at 2.47 Å, where In had 6 O at 2.10 to 2.22 Å and 1 H at 2.55 Å, and one H atom has moved 0.8 Å off its site. At a charge of +1, it has 6 O at 1.86 to 1.94 Å and 1 H at 2.32 Å, where In had 6 O at 2.10 to 2.22 Å and 1 H at 2.55 Å.", "At a charge of −3, HSE06 leaves a force of 0.8 eV/Å, net of any in the perfect cell, on an atom, so that state might gain up to some tenths of an eV by relaxing.", "Where Ni has a partly filled d or f shell, its levels are less sure, since its structures and spins come from semilocal functionals, and a hybrid too can misplace such a shell. That near the conduction-band bottom, and at so high a charge, (−1/−3) may not lie in the gap at all, given the error of the correction for the cell's size.", "HSE06 often makes so wide a gap too narrow, by a few tenths of an eV or, in the widest, by over 2 eV, so levels may lie further from one edge or both than is given, and one just inside the true gap may be missed.", "The remaining notes are on the crystal's structure and ground state.", "Learned potentials relaxed some other structures of this formula and put them higher, and DFT didn't calculate them, so one may still be lower."]}, "run_times": {"this_property": ["Our DFT code, r²SCAN single point (28 atoms, 32 k-points): 9 s on 16 vCPUs (AMD EPYC).", "Our DFT code, HSE06 single point (28 atoms, 18 k-points): 1.7 min on 16 vCPUs (AMD EPYC).", "Our DFT code, r²SCAN single point with band energies (28 atoms, 60 k-points, bands at 4 k-points): 10 s on 16 vCPUs (AMD EPYC).", "Our DFT code, r²SCAN DFPT Γ-point phonons, permittivity and Born charges with their ground state (28 atoms, 32 k-points, further k-points of its own for the field's response): 90 s on 16 vCPUs (AMD EPYC).", "pydefect, finite-size charge corrections, 31 runs: 1 to 3 s each on 4 vCPUs, summing to 71 s.", "Its runs, timed or not, include those on the perfect crystal, and the semilocal search for the defect's structures."]}}